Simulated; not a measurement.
{"formula": "HgS", "space_group": "Pmmn", "property": "electric field gradients and quadrupole couplings", "method": {"name": "r²SCAN+rVV10", "program": "dft", "known_error": "These runs use's own PAW data, which differ from the ground state's."}, "notes": ["The gradients are for atoms at rest. Vzz is the tensor's principal value of largest size. A coupling is the size of eQVzz/h, for the isotope's tabulated quadrupole moment Q (Stone, IAEA, INDC(NDS)-0833, 2021). A site's number counts its element's sites in the structure's order.", "Spin–orbit coupling is left out, which can move the gradients at and beside Hg. In our tests it moved some heavy elements' by next to nothing, and Bi's in Bi₂Se₃ by over half."], "caution": "The crystal's structure or ground state is in some doubt; see the notes after the results.", "structure": {"origin_choice": 2, "cell": {"a": 4.221, "b": 12.604, "c": 5.672}, "sites": [["Hg", "2a", 0.25, 0.25, 0.0005], ["Hg", "4e", 0.25, 0.6094, 0.572], ["S", "2b", 0.25, 0.75, 0.2569], ["S", "4e", 0.25, 0.0692, 0.2108]], "relaxed_in": "r²SCAN+rVV10", "starting_structure": "a calculated one from the Alexandria database"}, "values": {"sites": {"Hg1": {"Vzz_1e21_V_per_m2": -8.16, "asymmetry": 0.33, "Vzz_axis": "along b", "isotope": "201Hg", "quadrupole_coupling_size_MHz": 76.4, "highest_NQR_line_MHz": 38.9}, "Hg2": {"Vzz_1e21_V_per_m2": 49.4, "asymmetry": 0.16, "Vzz_axis": "at 83° to its shortest bond (to S)", "isotope": "201Hg", "quadrupole_coupling_size_MHz": 463, "highest_NQR_line_MHz": 232}, "S1": {"Vzz_1e21_V_per_m2": 3.73, "asymmetry": 0.23, "isotope": "33S", "quadrupole_coupling_size_MHz": 6.26, "highest_NQR_line_MHz": 3.16}, "S2": {"Vzz_1e21_V_per_m2": -6.51, "asymmetry": 0.63, "isotope": "33S", "quadrupole_coupling_size_MHz": 10.9, "highest_NQR_line_MHz": 5.81}}}, "ground_state": {"method": "r²SCAN+rVV10", "program": "dft", "energy_above_hull_meV_per_atom": 120, "magnetic_order": "none"}, "notes_on_the_results": {"notes": ["We haven't compared a gradient at Hg1 and Hg2 with measurement, so the known error doesn't cover it.", "The remaining notes are on the crystal's structure and ground state.", "The crystal's relaxation moved far from the starting structure.", "The crystal lies 120 meV per atom above another structure of this formula, a measured one (COD 9012082) in space group P3_221.", "In r²SCAN+rVV10, a gap as narrow as this crystal's is often half the real one, or less."]}, "run_times": {"this_property": ["r²SCAN+rVV10 single point with electric field gradients (12 atoms, 140 k-points): 14 s on 4 vCPUs (Intel Xeon)."]}}